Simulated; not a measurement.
{"what": "The passage of one Ru atom through monolayer 1H-TaS₂ with one S vacancy in the upper face.", "series": ["Metals through monolayer 1H-TaS₂ with one S vacancy in the upper face (the metal changes)", "Ru through openings in monolayer 1H-TaS₂ (the opening changes)", "Ru through sheets with one chalcogen vacancy in the upper face (the sheet changes)"], "method": "Plane-wave PAW DFT in our DFT code, with a smooth cutoff about 450 eV, Gaussian smearing of 0.1 eV, a dipole correction and a search for lower electronic states at each minimum and top. Structures, and every value that names no other method, are from rev-vdW-DF2 on a shifted 2×2 k-mesh, at its own lattice constant. The values of r²SCAN+rVV10, RPBE are single points at those structures, and not their own minima or saddles. RPBE has no dispersion. In our tests r²SCAN+rVV10 made cells of this sheet magnetic with no guest, which is probably false and makes that method's values noisy. Each value under energies includes the change that rev-vdW-DF2 gave on a shifted 4×4 k-mesh. The periodic cell is neutral, with one guest, and the sheet free-standing, with no substrate, metal film or field. Energies are static, with no zero-point or thermal terms, and with collinear spin and no spin–orbit coupling.", "search": "The learned potential PET-MAD-S 1.6 proposed the structures: it dropped the atom on up to ten spots of each face (or of one, where they're alike) and put it at 16 random places in the sheet, all within 2.5 Å of the defect's middle, and relaxed 14 ways through, of which 3 had their minima relaxed in DFT. The minima and tops given here were then relaxed in rev-vdW-DF2, with every atom free and the cell fixed, the tops by a climbing elastic band. The atom was also dropped into the widest channel, and straight over the potential's best landing, in rev-vdW-DF2 itself. The path is the lowest over all those hops, which may be joined through copies by symmetry. Hops that looked far lower than the highest weren't climbed. No path was tried on which the atom stays behind in place of one of the sheet's, so a lower route may exist.", "lab_check": "The barriers are unchecked, as we found no measured one for a metal's passage through a known opening. Against related measurements, mostly on supported sheets or bulk crystals, r²SCAN+rVV10 missed two of our marks. Taking a top under the free atom's energy plus 0.3 eV as passable, it gave 4 of 5 reported outcomes (3 of them inferred with DFT's help), but not the only one that was blocked, Au at bilayer silica. For K on graphene it gave a binding 46% (0.46 eV) stronger, and a height just over 7% lower, than those on graphite, against marks of 25% and 7%. It met our marks on 6 bond lengths in graphene's holes (1.2% off on average; 4 are EXAFS fits of N-doped carbon powders) and on adatoms' sites and magnetism (5 of 6 right, but not Co's site).", "known_errors": "The search can miss a lower path or minimum. A second one, with other random starts and twice the effort, moved 5 of 58 random cases' barriers by over 0.1 eV: one down by 0.4 eV (53%), and four up by 8 to 14%. Another learned potential led DFT to a barrier over 0.1 eV lower in 2 of 27 (by 4 to 5%), and to such a deeper minimum in 1 of 28 (by 7% of its binding). Cells about twice as large moved 10 barriers by 0.05 eV on average (1.5% of their mean, but 45% of the smallest), and their binding energies by up to 7%, though the cases that depend most on the k-mesh weren't among them. In 4 cases VASP, on the same structures, differed by up to 0.02 eV in the barrier (at most 8%) and up to 0.13 eV in the binding energy (29% of that one).", "definitions": "A minimum counts if the guest has pulled none of the sheet's atoms from its place and lies within 3.3 Å of the defect's axis, or else only where no other was found. A landing is the lowest such one that an atom dropped from that side relaxed into, which can lie within the sheet, or at which the proposed paths stopped at over 2.1 Å from the middle on that side, if the way from there has the same top. A barrier is the path's top over that landing, so it leaves out the energy to get away again afterwards. The binding energy is the free atom's and the empty sheet's, less that of the deepest minimum that counts, which needn't lie on the path. A height is over the sheet's middle plane, as that lies about the atom. The solid metal is hcp Ru.", "empty_sheet": {"cell": "Ta16S31", "unstrained_lattice_constant_A": 3.325, "faces_are_alike": false, "widest_straight_channel_radius_to_the_nuclei_A": 1.9, "cell_moment_muB": {"rev-vdW-DF2": 0.0, "r²SCAN+rVV10": 0.07, "RPBE": 0.0}, "work_function_of_the_upper_face_eV": 5.92, "about": "This is the lowest form that was found from starts near the plain cut. One whose atoms have hopped to other sites could be lower.", "largest_move_as_the_opening_relaxed_A": 0.66}, "free_atom_moment_muB": {"rev-vdW-DF2": 4.0, "r²SCAN+rVV10": 4.0, "RPBE": 4.0}, "outcome": "A trap lies on the path, out of which the atom has to climb about 2.2 eV in rev-vdW-DF2, more than the barrier from above. On the way from below the atom meets a trap, out of which it has to climb about 2.2 eV in rev-vdW-DF2, more than the barrier from that side.", "energies": {"barrier_from_above_eV": {"rev-vdW-DF2": 1.96, "r²SCAN+rVV10": 1.92, "RPBE": 1.94}, "barrier_from_below_eV": {"rev-vdW-DF2": 1.49, "r²SCAN+rVV10": 1.65, "RPBE": 1.48}, "binding_energy_eV": {"rev-vdW-DF2": 5.77, "r²SCAN+rVV10": 5.26, "RPBE": 4.55}, "top_over_the_free_atom_eV": {"rev-vdW-DF2": -3.61, "r²SCAN+rVV10": -3.06, "RPBE": -2.48}, "top_over_the_deepest_minimum_eV": {"rev-vdW-DF2": 2.16, "r²SCAN+rVV10": 2.19, "RPBE": 2.06}, "deepest_minimum_over_the_solid_metal_eV": {"rev-vdW-DF2": 1.39}, "top_over_the_solid_metal_eV": {"rev-vdW-DF2": 3.55}, "deepest_minimum_over_an_adatom_on_the_perfect_sheet_eV": {"rev-vdW-DF2": -0.47, "r²SCAN+rVV10": -0.83, "RPBE": -0.45}, "top_over_an_adatom_on_the_perfect_sheet_eV": {"rev-vdW-DF2": 1.69, "r²SCAN+rVV10": 1.37, "RPBE": 1.62}}, "agreement": {"barrier_from_above": "The 3 functionals span 0.04 eV (2% of rev-vdW-DF2's value), and agree on the sign.", "binding_energy": "The 3 functionals span 1.22 eV (21% of rev-vdW-DF2's value), and agree on the sign.", "top_over_the_free_atom": "The 3 functionals span 1.13 eV (31% of rev-vdW-DF2's value), and agree on the sign."}, "landing_from_above": {"height_A": 1.66, "nearest_neighbours_A": {"Ta": [2.47, 2.48, 2.48]}, "guest_hirshfeld_moment_muB": 0.0, "guest_bader_charge_e": -0.47, "largest_move_of_a_sheet_atom_A": 0.8, "cell_moment_muB": {"rev-vdW-DF2": 0.0, "r²SCAN+rVV10": 0.01, "RPBE": 0.0}, "work_function_of_the_upper_face_eV": 5.88}, "landing_from_below": {"height_A": -1.93, "nearest_neighbours_A": {"S": [2.22, 2.32, 2.32], "Ta": [2.69, 2.69, 2.94]}, "guest_hirshfeld_moment_muB": 0.69, "guest_bader_charge_e": 0.11, "largest_move_of_a_sheet_atom_A": 0.45, "cell_moment_muB": {"rev-vdW-DF2": 1.01, "r²SCAN+rVV10": 0.6, "RPBE": 1.12}, "work_function_of_the_upper_face_eV": 5.86}, "deepest_minimum": {"height_A": 0.96, "nearest_neighbours_A": {"S": [2.37], "Ta": [2.49, 2.5, 2.5]}, "guest_hirshfeld_moment_muB": 0.0, "guest_bader_charge_e": -0.25, "largest_move_of_a_sheet_atom_A": 0.39, "cell_moment_muB": {"rev-vdW-DF2": 0.0, "r²SCAN+rVV10": 0.13, "RPBE": 0.0}, "work_function_of_the_upper_face_eV": 5.84}, "top_of_the_path": {"height_A": 0.76, "nearest_neighbours_A": {"S": [2.28, 2.39, 2.48], "Ta": [2.57, 2.65, 2.7]}, "guest_hirshfeld_moment_muB": 0.64, "guest_bader_charge_e": 0.0, "sheet_bonds_opened": ["S–Ta from 2.38 to 3.51 Å", "S–Ta from 2.42 to 2.96 Å", "S–Ta from 2.51 to 4.31 Å"], "sheet_bonds_made": ["S–Ta from 3.92 to 2.49 Å"], "largest_move_of_a_sheet_atom_A": 1.39, "cell_moment_muB": {"rev-vdW-DF2": 1.07, "r²SCAN+rVV10": 2.09, "RPBE": 1.26}, "work_function_of_the_upper_face_eV": 5.73, "energy_of_bending_the_sheet_alone_eV": 2.71}, "path": {"about": "From above to below, in rev-vdW-DF2, without the finer mesh. Energies count from the landing from above, and the images' include the smearing's entropy.", "steps": [{"minimum_eV": 0.0, "height_A": 1.66, "nearest_neighbours_A": {"Ta": [2.47, 2.48, 2.48]}}, {"hop": "not climbed, as it looked far lower than the highest"}, {"minimum_eV": -0.21, "height_A": 0.96, "nearest_neighbours_A": {"S": [2.37], "Ta": [2.49, 2.5, 2.5]}}, {"hop": "climbed", "top_eV": 1.98, "images_height_A": [0.96, 1.01, 1.21, 1.26, 1.18, 0.76, 0.45], "images_eV": [-0.21, -0.22, 0.07, 0.95, 1.66, 2.01, 1.59], "images_cell_moment_muB": [0, 0, 0, 0, 0, 0, 0]}, {"minimum_eV": 1.57, "height_A": 0.45, "nearest_neighbours_A": {"S": [2.35, 2.37, 2.38, 2.48], "Ta": [2.59, 2.67, 2.67]}}, {"hop": "climbed", "top_eV": 1.81, "images_height_A": [0.45, 0.32, 0.07, -0.32, -0.28], "images_eV": [1.59, 1.69, 1.81, 1.03, 0.8], "images_cell_moment_muB": [0, 0, 0, 0, 0]}, {"minimum_eV": 0.8, "height_A": -0.28, "nearest_neighbours_A": {"S": [2.33, 2.37, 2.4, 2.42], "Ta": [2.63, 2.83, 2.92, 3.27, 3.31]}}, {"hop": "climbed", "top_eV": 1.05, "images_height_A": [-0.28, -0.39, -0.68, -0.66, -0.66, -0.53], "images_eV": [0.8, 0.84, 1.0, 1.07, 0.85, 0.68], "images_cell_moment_muB": [0, 0, 0, 0, 0, 0]}, {"minimum_eV": 0.66, "height_A": -0.53, "nearest_neighbours_A": {"S": [2.32, 2.33, 2.35, 2.4], "Ta": [2.55, 2.87, 3.13, 3.16]}}, {"hop": "climbed", "top_eV": 1.01, "images_height_A": [-0.53, -0.59, -0.88, -1.0, -1.02, -1.12, -1.11, -1.14], "images_eV": [0.68, 1.02, 0.95, 0.68, -0.03, -0.22, -0.22, -0.21], "images_cell_moment_muB": [0, 0, 0, 0, 0, 0, 0, 0]}, {"minimum_eV": -0.22, "height_A": -1.14, "nearest_neighbours_A": {"S": [2.37], "Ta": [2.5, 2.5, 2.5]}}, {"hop": "climbed", "top_eV": 0.48, "images_height_A": [-1.14, -1.11, -1.38, -1.64, -1.93], "images_eV": [-0.21, -0.23, 0.07, 0.47, 0.45], "images_cell_moment_muB": [0.0, 0.0, 0.0, 0.8, 1.0]}, {"minimum_eV": 0.46, "height_A": -1.93, "nearest_neighbours_A": {"S": [2.22, 2.32, 2.32], "Ta": [2.69, 2.69, 2.94]}}], "crosses_this_far_from_the_axis_A": 1.5, "higher_paths_tops_eV": [2.13, 2.22]}, "structures": {"about": "Cartesian positions in Å, from rev-vdW-DF2, of the guest and of 24 of the sheet's atoms about its way.", "cell": [[13.302, 0.0, 0.0], [-6.651, 11.52, 0.0], [0.0, 0.0, 17.0]], "empty": ["Ta -1.92 1.11 -0.05", "S 0.00 0.00 -0.91", "Ta -3.37 3.79 0.00", "S -1.64 2.89 1.57", "S -1.68 2.93 -1.62", "Ta 0.00 -2.22 -0.06", "S 1.67 -2.86 1.57", "S 1.70 -2.92 -1.63", "Ta 1.93 1.11 -0.06", "S 3.31 -0.02 1.57", "S 3.38 -0.01 -1.63", "Ta 0.00 3.83 -0.02", "S 1.64 2.88 1.57", "S 1.68 2.93 -1.63", "Ta 3.33 -1.92 -0.02", "S -4.97 -2.87 1.56", "S -4.98 -2.88 -1.57", "Ta -4.97 1.02 0.00", "S -3.32 -0.02 1.57", "S -3.37 -0.01 -1.62", "Ta -1.61 -4.81 0.00", "Ta -3.32 -1.92 -0.02", "S -1.67 -2.86 1.57", "S -1.70 -2.92 -1.63"], "landing_from_above": ["Ru 0.00 -0.01 1.57", "Ta -1.63 0.94 -0.04", "S 0.00 0.00 -1.70", "Ta -3.34 3.88 0.01", "S -1.63 2.86 1.55", "S -1.65 2.91 -1.56", "Ta 0.00 -1.88 -0.04", "S 1.66 -2.84 1.54", "S 1.70 -2.88 -1.56", "Ta 1.63 0.94 -0.03", "S 3.29 -0.02 1.55", "S 3.35 -0.03 -1.56", "Ta 0.00 3.89 -0.02", "S 1.63 2.86 1.55", "S 1.65 2.91 -1.56", "Ta 3.37 -1.95 -0.02", "S -5.00 -2.89 1.58", "S -5.02 -2.90 -1.56", "Ta -5.04 0.94 0.01", "S -3.29 -0.02 1.54", "S -3.34 -0.03 -1.56", "Ta -1.71 -4.83 0.01", "Ta -3.38 -1.95 -0.02", "S -1.66 -2.84 1.54", "S -1.70 -2.88 -1.56"], "landing_from_below": ["Ru -1.35 -0.78 -1.90", "Ta -2.00 1.10 -0.09", "S 0.13 0.07 -0.48", "Ta -3.34 3.81 -0.01", "S -1.63 2.86 1.56", "S -1.65 2.93 -1.65", "Ta -0.05 -2.28 -0.09", "S 1.66 -2.84 1.56", "S 1.71 -2.89 -1.65", "Ta 2.04 1.18 0.18", "S 3.42 -0.06 1.68", "S 3.35 0.02 -1.54", "Ta -0.01 3.85 -0.01", "S 1.65 2.99 1.68", "S 1.69 2.89 -1.54", "Ta 3.33 -1.93 -0.01", "S -4.95 -2.86 1.51", "S -5.04 -2.91 -1.66", "Ta -5.00 0.99 -0.02", "S -3.34 -0.06 1.51", "S -3.52 0.04 -1.79", "Ta -1.64 -4.82 -0.02", "Ta -3.40 -1.96 -0.16", "S -1.72 -2.86 1.51", "S -1.73 -3.07 -1.79"], "deepest_minimum": ["Ru 0.04 -0.03 1.07", "Ta -1.87 1.08 -0.10", "S -0.01 0.00 -1.30", "Ta -3.38 3.88 0.02", "S -1.66 2.89 1.55", "S -1.67 2.97 -1.60", "Ta 0.00 -2.19 -0.19", "S 1.65 -2.86 1.52", "S 1.76 -2.94 -1.64", "Ta 1.89 1.09 -0.17", "S 3.30 0.00 1.53", "S 3.42 -0.05 -1.63", "Ta 0.00 3.88 0.00", "S 1.65 2.86 1.53", "S 1.66 2.99 -1.63", "Ta 3.38 -1.95 -0.01", "S -4.97 -2.87 1.61", "S -5.01 -2.89 -1.55", "Ta -5.04 0.99 0.02", "S -3.33 -0.01 1.56", "S -3.41 -0.04 -1.60", "Ta -1.66 -4.84 0.01", "Ta -3.36 -1.94 0.00", "S -1.65 -2.86 1.53", "S -1.77 -2.93 -1.64"], "top_of_the_path": ["Ru -1.40 -0.43 1.05", "Ta -2.45 1.91 0.96", "S 0.00 0.02 -0.70", "Ta -3.67 4.05 -0.81", "S -1.10 2.90 2.46", "S -1.61 2.87 -1.05", "Ta -0.01 -2.27 -0.27", "S 1.68 -2.96 1.37", "S 1.74 -2.87 -1.82", "Ta 1.95 1.05 0.11", "S 3.38 -0.13 1.60", "S 3.29 0.03 -1.62", "Ta 0.15 3.87 0.35", "S 1.87 2.87 1.75", "S 1.62 2.91 -1.41", "Ta 3.33 -1.95 -0.13", "S -5.03 -2.91 1.59", "S -4.97 -2.89 -1.56", "Ta -5.15 0.85 -0.10", "S -3.61 -0.07 1.89", "S -3.22 0.09 -1.24", "Ta -1.66 -4.83 -0.07", "Ta -3.38 -1.99 0.08", "S -1.56 -2.85 1.59", "S -1.80 -2.95 -1.71"]}, "run_times": ["relaxation with rev-vdW-DF2 in our DFT code (3 atoms): 9 s on 8 vCPUs (AMD EPYC).", "starting structures, relaxed by the learned potential PET-MAD-S 1.6 (47 atoms): 53 s on 4 vCPUs (AMD EPYC).", "rev-vdW-DF2 relaxations in our DFT code, with searches for lower electronic states, 40 runs (47 to 48 atoms): 70 to 701 s each on 16 vCPUs (AMD EPYC, Intel Xeon).", "a search for resting places and paths, by the learned potential PET-MAD-S 1.6 (48 atoms): 729 s on 8 vCPUs (Intel Xeon).", "rev-vdW-DF2 climbing elastic band in our DFT code, with a search for lower electronic states at its top, 14 runs (48 atoms): 218 to 2,039 s each on 16 vCPUs (AMD EPYC, Intel Xeon).", "single points in our DFT code, with searches for lower electronic states, by rev-vdW-DF2, r²SCAN+rVV10, RPBE, 6 runs (1 to 48 atoms): 52 to 3,257 s each on 16 vCPUs (AMD EPYC, Intel Xeon).", "single points in our DFT code, with searches for lower electronic states, by rev-vdW-DF2 (47 atoms): 73 s on 16 vCPUs (AMD EPYC).", "rev-vdW-DF2 relaxation of the solid metal in our DFT code (2 atoms): 9 s on 8 vCPUs (AMD EPYC)."]}